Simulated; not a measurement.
{"material": "amorphous Hf₅₄Zr₃₃Al₁₃ oxide", "family": "amorphous high-κ oxides", "design": {"base": "Hf", "second": "Al", "second_percent": 13, "third": "Zr", "third_percent": 33, "fourth": null, "fourth_percent": 0, "nitrogen": 0}, "nominal_atomic_percent": {"Al": 4.43, "Hf": 18.4, "O": 65.93, "Zr": 11.24}, "method": "The learned potential PET-MAD-S 1.6 cooled 6 melts of about 98 atoms (starting temperature 4200 to 4500 K) at 93 to 99 K/ps, with its pressure corrected to DFT's, to 45% of their starting temperature, and then to 300 K in a few ps. r²SCAN+rVV10 then relaxed each glass's atoms and volume at 0 K. Springs kept the hot anions from pairing. So fast a quench leaves more disorder than a real glass has, and the composition may really crystallise or unmix. VASP then calculated the cells in r²SCAN+rVV10 at one k-point, without spin. A cell counts as relaxed if no force is over 0.15 eV/Å. A learned potential proposes how the ions follow a strain or a field, and directions in which it slides are pinned. That can leave one cell's modulus a fifth too high. The moduli are Voigt's averages, an upper bound. Neighbours are counted within 1.32 times the cation's usual distance to its three nearest anions, and their means are over the cations. The mean bond length averages each kind of bond's median. The formation energy is from the elements' crystals and molecules, whose runs had their own cutoff and k-meshes, with no correction. The electrons' responses are plain r²SCAN's. The spectrum is of independent electrons on a finer mesh, with the empty bands raised by HSE06's shift. Tauc's line is fitted where α is 30,000 to 200,000 per cm, and no gap is given where it ends well below the cells' lowest transitions. The index is at 633 nm, from ε∞ in a finite field, with that spectrum's dispersion.", "check_against_measurements": {"summary": "Against measurements on dense films and bulk glasses of oxides and oxynitrides, this method's mean error, and its root-mean-square error in a change, were: density 1% low and 5% (45 cases); Young's modulus 18% low and 21% (29 cases); index 1% high and 3% (34 cases); dielectric constant κ 3% low and 37% (76 cases); Tauc gap 13% low and 23% (31 cases, and 1 with no value). Over amorphous materials of all sorts, they were 1% high and 2% for 50 bond lengths, and 1% high and 13% for 53 coordination numbers. No formation energy or thermal conductivity was compared.", "properties": {"density": {"bar": "met", "least_change_taken_as_resolved": "12%"}, "Young's modulus": {"bar": "missed, with an error in a change of 21% (23% among films), against a bar of 11% and 64% for predicting no change", "least_change_taken_as_resolved": "26%"}, "refractive index": {"bar": "missed, with an error in a change of 4.1% among films, against a bar of 3.5% and 19% for predicting no change", "least_change_taken_as_resolved": "7%"}, "dielectric constant κ": {"bar": "missed, with an error in a change of 37% (45% among films), against a bar of 15% and 90% for predicting no change", "least_change_taken_as_resolved": "57%"}, "Tauc gap": {"bar": "missed, with an error in a change of 23%, against a bar of 9% and 39% for predicting no change", "least_change_taken_as_resolved": "26%"}, "mean bond length": {"bar": "missed, with an error in a change of 2.7% among films, against a bar of 2% and 22% for predicting no change", "least_change_taken_as_resolved": "4%"}, "mean coordination number": {"bar": "missed, with an error in a change of 13% (15% among films), against a bar of 10% and 69% for predicting no change", "least_change_taken_as_resolved": "17%"}}}, "known_limit": "In the comparison with measurements, five of nine films with much La or Zr had a calculated κ of 1.6 to 1.8 times the measured one, though two of LaLuO₃ had a third too little. So a rise in κ that comes from adding either may not be real.", "density_g_per_cm3": {"mean": 7.55, "standard_error": 0.053, "cells": 6}, "youngs_modulus_gpa": {"mean": 151.846, "standard_error": 8.776, "cells": 6}, "refractive_index": {"mean": 2.088, "standard_error": 0.007, "cells": 4}, "static_dielectric_constant": {"mean": 19.369, "standard_error": 0.112, "cells": 4}, "tauc_gap_ev": {"mean": 5.279, "standard_error": 0.053, "cells": 4}, "mean_coordination": {"mean": 6.25, "standard_error": 0.079, "cells": 6}, "mean_bond_length_angstrom": {"mean": 2.08, "standard_error": 0.004, "cells": 6}, "formation_energy_ev_per_atom": {"mean": -3.653, "standard_error": 0.004, "cells": 6}, "reuss_lower_bound_on_youngs_modulus_gpa": 130.453, "neighbours": {"Al": {"O": {"number": 4.923, "median_distance_angstrom": 1.832}}, "Hf": {"O": {"number": 6.407, "median_distance_angstrom": 2.101}}, "O": {"Al": {"number": 0.331, "median_distance_angstrom": 1.832}, "Hf": {"number": 1.788, "median_distance_angstrom": 2.101}, "Zr": {"number": 1.111, "median_distance_angstrom": 2.121}}, "Zr": {"O": {"number": 6.515, "median_distance_angstrom": 2.121}}}, "spectrum": {"note": "Near and below the gap it includes the defect states that so fast a quench leaves.", "photon_energy_ev": [4.3, 4.8, 5.3, 5.8, 6.3, 6.8, 7.3, 7.8, 8.3], "epsilon_2": [0.0, 0.0, 0.042, 0.355, 1.18, 2.585, 3.984, 4.956, 5.414]}, "notes_on_the_results": {"remarks": ["HSE06's highest filled and lowest empty levels at Γ, which may be a defect's, lie 5.29, 5.08, 5.28, 5.05 eV apart in the cells. It puts the six levels on each side of the gap 1.14 eV further apart, on average, than r²SCAN does.", "Tauc's line is fitted to the cells' mean r²SCAN spectrum of independent electrons, raised by that much, where α is 30,000 to 200,000 cm⁻¹. α first reaches 10,000 cm⁻¹ at 5.45 eV and 100,000 cm⁻¹ at 6.15 eV.", "The cells' own indices are 2.087, 2.093, 2.069, 2.104, and those cells' mean density is 7.520 g/cm³."]}, "run_times": ["melt and quench on the learned potential PET-MAD-S 1.6 (with VASP's single points, to correct its pressure), 6 runs (97 to 102 atoms): 4,467 to 7,463 s each on 4 vCPUs (AMD EPYC, Intel Xeon).", "r²SCAN+rVV10 relaxation in VASP, 6 runs (97 to 102 atoms): 217 to 664 s each on 16 vCPUs (AMD EPYC, Intel Xeon).", "r²SCAN response to a field in VASP, 4 runs (97 to 102 atoms): 978 to 1,454 s each on 16 vCPUs (AMD EPYC, Intel Xeon).", "r²SCAN+rVV10 force constants in VASP, 4 runs (97 to 102 atoms): 470 to 568 s each on 16 vCPUs (AMD EPYC, Intel Xeon).", "r²SCAN+rVV10 elastic constants in VASP, 6 runs (97 to 102 atoms): 749 to 1,445 s each on 16 vCPUs (AMD EPYC, Intel Xeon).", "HSE06 levels in VASP, 4 runs (97 to 102 atoms): 145 to 253 s each on 16 vCPUs (AMD EPYC, Intel Xeon).", "r²SCAN optical spectrum in VASP, 4 runs (97 to 102 atoms): 421 to 755 s each on 16 vCPUs (AMD EPYC, Intel Xeon)."]}